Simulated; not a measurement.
{"formula": "K3Zn2CoF9", "space_group": "P-3m1", "property": "refractive index and optical absorption", "method": {"name": "r²SCAN+U by independent particles, moved to HSE06's gap, without excitons, local fields, phonons or spin–orbit coupling", "program": "dft", "known_error": "We have no test on magnets, and in our tests on 54 other crystals with direct gaps over 1.2 eV, it missed the refractive index measured below the gap by 3% on average."}, "notes": ["In a magnet one shift for all transitions is crude, and those within an ion's own shell, which colour many such crystals, are missing.", "The onsets share the error of HSE06's gap. In our tests on 44 magnetic insulators of 3d metals, HSE06 missed the measured gap, mostly an edge of absorption, by 0.7 eV on average, and was usually too wide.", "The remaining notes are on the crystal's structure and ground state.", "In our tests on five chlorides and bromides, the gap in r²SCAN with a U was up to 1.5 eV too narrow. We have tested no fluoride, whose gap may be several eV too narrow.", "r²SCAN+U can choose the wrong magnetic order, or give one to a crystal that really has none."], "structure": {"cell": {"a": 5.734, "c": 7.016}, "sites": [["K", "1a", 0, 0, 0], ["K", "2d", "1/3", "2/3", 0.334], ["Zn", "2d", "1/3", "2/3", 0.8338], ["Co", "1b", 0, 0, 0.5], ["F", "3e", 0.5, 0, 0], ["F", "6i", 0.1676, 0.8324, 0.6668]], "relaxed_in": "r²SCAN+U (U = 2.3 eV on Co)", "starting_structure": "a calculated one from the Alexandria database"}, "values": {"refractive_index_at_long_wavelengths": 1.49, "electronic_permittivity": 2.23, "refractive_index_at_589_nm": 1.5, "birefringence_at_long_wavelengths": 0.001, "birefringence_at_589_nm": 0.001, "abbe_number": 82, "onset_of_direct_absorption_at_1_per_μm_eV": 6.71, "onset_above_band_gap_eV": 1.64, "onset_of_direct_absorption_at_10_per_μm_eV": 7.69, "direct_absorption_at_589_nm_per_μm": 0, "efficiency_of_an_ideal_solar_cell_0.5_μm_thick_by_direct_absorption_percent": 0.0}, "ground_state": {"method": "r²SCAN+U", "program": "dft", "energy_above_hull_meV_per_atom": 1, "magnetic_order": "antiferromagnetic"}, "notes_on_the_results": {"notes": ["Every transition is moved up by 1.09 eV, which makes the least direct gap 5.09 eV, as in HSE06. That is also its band gap, to within 0.02 eV.", "The transition across r²SCAN+U's least direct gap is forbidden or nearly so: its Kane energy 2|p|²/m is under 0.01 eV. No transition at that point up to 3.0 eV higher has a mean Kane energy of 1 eV.", "Direct absorption that is under 1 per μm, but can still matter in a thick piece, begins at the least direct gap of 5.09 eV.", "Some polarisation reaches 1 per μm at 6.69 eV, and at 6.86 eV all of them do, a spread of 0.18 eV. By axis, it is first reached at 6.70 eV across c and 6.86 eV along c.", "Up to 12 eV, the mean ε₂, smoothed by 0.1 eV, has peaks of 1.2 at 8.8 eV and 1.3 at 11.0 eV."]}, "run_times": {"this_property": ["HSE06 single point with band energies (30 atoms, 16 k-points, bands at 5 k-points, spin-polarised): 2.0 min on 16 vCPUs (Intel Xeon).", "r²SCAN+U single point with independent-particle optics (30 atoms, 144 k-points, 228 bands, k·p interpolation between the k-points, spin-polarised): 75 s on 16 vCPUs (AMD EPYC).", "r²SCAN+U single point with independent-particle optics (30 atoms, 144 k-points, 1 k-point for the optics, 61 empty bands, spin-polarised): 86 s on 16 vCPUs (Intel Xeon).", "Together these used 74 vCPU-minutes."]}}